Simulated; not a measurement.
{"material": "amorphous SiO₂/largely crystalline HfO₂ with an oxide layer of 75% Lu and 25% W", "family": "dipole layers between amorphous silica and largely crystalline hafnia", "design": {"dopant": "W", "codopant": "Lu", "share": 75}, "added_cations_1e14_per_cm2": {"Lu": 5.44, "W": 1.81}, "method": "Learned potentials made this structure. NEP89 quenched the two films, and PET-MAD relaxed them, and then, with every mass set to 25 u, melted the middle of the stack at 5000 K, held it at 3200 K for 4.5 ps, cooled it to 1400 K in 9 ps and then to 100 K, and relaxed it. r²SCAN at 500 eV (PAW, Γ point, dipole correction) then relaxed it for up to 12 steps, towards 0.12 eV/Å. Atoms tagged 0 stayed where the potentials put them, and those tagged 2 moved as one body. The undoped stacks' and crystalline oxides' values were calculated beforehand in the DFT code, with the same PAW files. A threshold shift is the vacuum step of a blank, which is the same stack with a layer of HfO₂, less this stack's.", "check_against_measurements": "This method missed its check: for six elements, differences between mean shifts were 0.32 V off, where 0.25 was allowed and predicting no change gives 0.44. That supports a large change's direction, and not its size. The other quantities are unchecked. No measured shift was compared for Lu. No measured shift was compared for W.", "limits": "There is no silicon channel, gate metal or fixed charge, and the layer was put at the interface by hand. The potentials have no explicit long-range electrostatics. PET-MAD's energies favour large dipoles more than r²SCAN's do, so it probably exaggerates differences between layers. The slab's free faces can set its gap. The melt's height is fixed by an assumed volume for each oxide, which the added thickness mostly repeats.", "note": "This is one small glass. Its step scatters from glass to glass by 0.6 to 1.2 V, depending on the layer, so only the mean of many is a prediction. A state's shares are as the DFT code divides it among the atoms, and another division would give other shares.", "zero_of_the_shifts": "The blank only adds HfO₂ to HfO₂, which should shift nothing, yet its vacuum step lies 0.26 ± 0.05 V from that of the stack with no layer, for an unknown cause. So the zero of these shifts is unsure by about that much, and those from the blank were mostly more negative than the measured ones. This layer's mean shift is negative from the blank and positive from the stack with no layer, so the calculation doesn't show which way it moves a threshold.", "threshold_shift_of_all_cells_V": {"mean": -0.104, "standard_error": 0.07, "cells": 127, "mean_from_the_stack_with_no_layer": 0.164}, "r2SCAN": {"vacuum_step_hafnia_less_silica_eV": -0.806, "slab_gap_eV": 2.526, "highest_filled_state_shares": {"O": 0.94, "Si": 0.0, "Hf": 0.06, "Lu": 0.0, "W": 0.0}, "lowest_empty_state_shares": {"O": 0.41, "Si": 0.0, "Hf": 0.03, "Lu": 0.02, "W": 0.54}, "threshold_shift_V": 0.352, "largest_force_left_eV_per_angstrom": 0.089, "dopants": {"Lu": {"effective_coordination_number": 5.19, "oxygen_bond_angstrom": 2.221, "share_of_its_oxygens_on_Si": 0.46, "share_of_its_oxygens_on_Hf": 0.58}, "W": {"effective_coordination_number": 3.96, "oxygen_bond_angstrom": 1.785, "share_of_its_oxygens_on_Si": 0.12, "share_of_its_oxygens_on_Hf": 0.5}}, "Si_O_Si_bridges": 41, "oxygens_on_one_Si": 14, "O_O_bonds": 0}, "structure_from_the_learned_potentials": {"cell_angstrom": [10.5, 10.5, 30.0], "elements": "O O Si Si Si O O O Si O O Si O O Si O Si O Si Si O O O O O Si O Si O O O O Si O Si Si O O Si O O O O Si O O O O O O Si O O Si O O O O O O Si O Si O Si Si O O O Si Si O O O O O O O Hf O O Hf O Hf O Hf Hf O Hf O Hf Hf O O Hf O O O Hf O O O O O O Hf O O Hf O O Hf O O Hf O Hf O Hf O Hf Hf Hf O Hf O Hf O O O Hf O O O O O O O O O Hf O O Hf Lu W O Lu O O O W Lu O O O O O O O O O O Lu O Lu Lu", "tags": "11100011100110011011101000011110000000100010011110101111001111101011100022111121112122111221121122212221122111211111211112212211121212112211111211111111111111111111111", "positions_angstrom": [[6.361, 0.62, 11.129], [8.916, 10.278, 11.301], [1.841, 6.418, 11.403], [5.177, 0.056, 7.059], [10.236, 8.836, 7.445], [8.065, 0.122, 8.758], [5.905, 3.635, 13.04], [2.893, 8.986, 9.485], [9.294, 2.904, 11.024], [1.141, 4.42, 7.838], [4.697, 5.555, 5.878], [10.273, 7.535, 12.942], [7.786, 0.996, 13.414], [2.021, 5.082, 5.474], [1.091, 3.98, 6.272], [1.54, 5.073, 12.194], [7.44, 10.474, 12.148], [6.965, 6.523, 7.022], [9.399, 0.079, 9.739], [4.71, 5.154, 9.505], [1.325, 6.324, 9.822], [5.476, 10.496, 8.622], [8.251, 6.633, 9.49], [4.266, 1.364, 6.66], [8.49, 2.088, 7.029], [3.159, 6.142, 6.004], [2.283, 10.496, 5.688], [5.19, 10.499, 10.21], [0.436, 8.06, 16.707], [1.179, 0.207, 10.699], [4.797, 6.784, 9.419], [9.384, 10.019, 6.649], [2.674, 8.983, 6.202], [4.204, 9.258, 6.78], [2.622, 1.268, 6.672], [8.585, 3.684, 6.685], [8.774, 4.814, 7.866], [2.877, 6.382, 7.591], [2.426, 0.105, 9.663], [6.706, 0.15, 6.453], [2.934, 7.616, 5.32], [1.292, 8.655, 7.034], [4.112, 8.746, 17.22], [8.154, 0.487, 7.18], [1.854, 2.555, 6.094], [9.276, 6.972, 11.834], [3.19, 4.616, 9.448], [5.112, 8.973, 10.755], [5.309, 4.257, 10.69], [9.471, 7.399, 7.252], [4.975, 3.883, 14.298], [7.084, 4.106, 6.095], [7.329, 5.446, 11.683], [6.562, 4.035, 11.644], [9.687, 1.763, 9.914], [9.961, 8.952, 13.637], [10.009, 3.853, 5.839], [5.543, 4.683, 8.242], [3.072, 7.653, 15.107], [9.56, 4.49, 10.671], [8.653, 5.864, 10.856], [9.894, 0.688, 14.907], [3.492, 9.04, 15.768], [2.164, 1.002, 8.232], [3.989, 7.958, 10.223], [2.068, 5.464, 8.655], [10.064, 2.483, 12.479], [3.758, 0.756, 10.387], [3.445, 4.413, 14.083], [8.352, 6.4, 7.884], [6.032, 5.204, 6.768], [10.206, 9.215, 9.025], [9.312, 3.332, 23.035], [1.807, 10.192, 22.416], [8.015, 4.409, 14.484], [5.413, 9.419, 19.94], [7.326, 3.911, 18.339], [1.967, 3.168, 18.807], [3.249, 8.593, 22.865], [1.162, 7.706, 12.181], [7.311, 4.724, 20.891], [0.843, 3.326, 17.088], [9.891, 8.676, 24.68], [5.767, 3.675, 21.667], [1.837, 1.597, 24.341], [3.018, 1.556, 22.678], [3.363, 1.215, 15.166], [4.82, 5.659, 21.612], [8.472, 2.239, 18.184], [4.066, 3.374, 22.831], [8.624, 1.413, 22.831], [0.634, 0.147, 20.747], [4.84, 6.987, 19.295], [6.748, 4.748, 23.576], [5.858, 10.467, 21.754], [2.144, 1.456, 13.537], [9.703, 7.026, 22.794], [7.15, 7.739, 24.606], [5.874, 6.612, 23.655], [4.787, 3.56, 19.827], [9.818, 10.167, 22.54], [1.442, 3.548, 22.542], [1.918, 8.644, 24.495], [4.483, 1.308, 20.975], [4.457, 10.043, 14.929], [0.564, 6.919, 24.255], [1.661, 6.808, 22.556], [9.89, 1.728, 20.951], [6.209, 7.542, 20.644], [2.272, 4.939, 20.733], [1.83, 5.023, 24.564], [8.755, 2.334, 14.599], [10.153, 9.683, 19.262], [10.31, 1.636, 17.509], [8.237, 9.334, 18.96], [7.916, 7.195, 15.038], [8.657, 5.236, 22.796], [4.974, 2.452, 15.07], [0.727, 3.568, 20.571], [3.35, 7.016, 11.379], [3.81, 5.318, 19.545], [2.961, 5.169, 22.856], [0.449, 3.381, 24.236], [4.034, 4.832, 17.626], [8.32, 8.535, 23.201], [9.833, 1.416, 24.523], [3.654, 8.796, 19.153], [9.776, 4.918, 21.031], [2.215, 2.729, 15.889], [7.317, 10.329, 23.199], [3.437, 1.764, 19.293], [9.854, 5.206, 24.576], [9.909, 3.787, 18.766], [5.334, 8.384, 22.418], [10.32, 3.637, 15.194], [7.604, 9.154, 21.016], [3.879, 6.759, 23.916], [4.245, 0.016, 23.103], [2.383, 10.461, 19.199], [7.356, 6.876, 22.212], [8.521, 5.286, 19.392], [6.839, 1.966, 21.971], [7.66, 7.219, 19.21], [0.625, 10.266, 24.129], [5.547, 3.375, 17.136], [8.917, 5.772, 15.179], [4.308, 1.664, 17.548], [0.456, 0.352, 12.695], [1.932, 1.78, 20.912], [1.428, 5.332, 16.722], [2.974, 8.371, 20.953], [0.783, 6.721, 17.761], [0.159, 10.223, 16.732], [2.204, 10.134, 15.973], [5.505, 4.905, 15.446], [10.336, 6.351, 14.145], [7.11, 9.147, 12.943], [8.552, 9.498, 16.947], [10.206, 6.647, 19.146], [2.35, 7.049, 18.564], [7.677, 2.906, 11.284], [7.625, 0.733, 19.059], [7.748, 2.19, 16.31], [3.537, 5.789, 15.798], [9.298, 5.713, 16.935], [8.136, 9.46, 14.736], [1.452, 3.557, 13.631]]}, "structure_after_r2SCAN": {"cell_angstrom": [10.5, 10.5, 30.0], "elements": "O O Si Si Si O O O Si O O Si O O Si O Si O Si Si O O O O O Si O Si O O O O Si O Si Si O O Si O O O O Si O O O O O O Si O O Si O O O O O O Si O Si O Si Si O O O Si Si O O O O O O O Hf O O Hf O Hf O Hf Hf O Hf O Hf Hf O O Hf O O O Hf O O O O O O Hf O O Hf O O Hf O O Hf O Hf O Hf O Hf Hf Hf O Hf O Hf O O O Hf O O O O O O O O O Hf O O Hf Lu W O Lu O O O W Lu O O O O O O O O O O Lu O Lu Lu", "tags": "11100011100110011011101000011110000000100010011110101111001111101011100022111121112122111221121122212221122111211111211112212211121212112211111211111111111111111111111", "positions_angstrom": [[6.355, 0.647, 11.102], [8.926, 10.313, 11.273], [1.874, 6.432, 11.357], [5.177, 0.056, 7.059], [10.236, 8.836, 7.445], [8.065, 0.122, 8.758], [5.931, 3.56, 12.96], [2.902, 9.003, 9.462], [9.319, 2.91, 10.957], [1.141, 4.42, 7.838], [4.697, 5.555, 5.878], [10.326, 7.531, 12.885], [7.766, 0.974, 13.363], [2.021, 5.082, 5.474], [1.091, 3.98, 6.272], [1.569, 5.083, 12.128], [7.44, 10.468, 12.087], [6.965, 6.523, 7.022], [9.423, 0.094, 9.715], [4.716, 5.202, 9.49], [1.322, 6.355, 9.789], [5.476, 10.496, 8.622], [8.229, 6.632, 9.482], [4.266, 1.364, 6.66], [8.49, 2.088, 7.029], [3.159, 6.142, 6.004], [2.283, 10.496, 5.688], [5.178, 10.519, 10.204], [0.365, 8.105, 16.52], [1.165, 0.2, 10.658], [4.814, 6.829, 9.359], [9.384, 10.019, 6.649], [2.674, 8.983, 6.202], [4.204, 9.258, 6.78], [2.622, 1.268, 6.672], [8.585, 3.684, 6.685], [8.774, 4.814, 7.866], [2.877, 6.382, 7.591], [2.429, 0.115, 9.652], [6.706, 0.15, 6.453], [2.934, 7.616, 5.32], [1.292, 8.655, 7.034], [4.106, 8.661, 17.003], [8.154, 0.487, 7.18], [1.854, 2.555, 6.094], [9.332, 6.996, 11.763], [3.2, 4.642, 9.457], [5.099, 9.0, 10.763], [5.335, 4.35, 10.69], [9.471, 7.399, 7.252], [5.0, 3.873, 14.202], [7.084, 4.106, 6.095], [7.399, 5.432, 11.705], [6.601, 4.041, 11.596], [9.717, 1.774, 9.847], [9.982, 8.934, 13.586], [10.009, 3.853, 5.839], [5.543, 4.683, 8.242], [2.943, 7.689, 14.897], [9.596, 4.498, 10.623], [8.686, 5.867, 10.832], [9.933, 0.717, 14.828], [3.431, 9.038, 15.591], [2.164, 1.002, 8.232], [4.005, 7.982, 10.187], [2.068, 5.464, 8.655], [10.066, 2.481, 12.411], [3.75, 0.78, 10.378], [3.469, 4.397, 13.984], [8.352, 6.4, 7.884], [6.032, 5.204, 6.768], [10.206, 9.215, 9.025], [9.225, 3.398, 22.847], [1.719, 10.259, 22.228], [8.009, 4.365, 14.318], [5.353, 9.455, 19.728], [7.304, 3.934, 18.205], [1.952, 3.299, 18.641], [3.162, 8.659, 22.676], [1.22, 7.723, 12.145], [7.232, 4.801, 20.71], [0.796, 3.399, 16.939], [9.803, 8.742, 24.491], [5.714, 3.756, 21.519], [1.75, 1.664, 24.153], [2.93, 1.622, 22.49], [3.373, 1.238, 15.112], [4.744, 5.724, 21.44], [8.461, 2.268, 18.108], [3.979, 3.441, 22.642], [8.536, 1.48, 22.642], [0.553, 0.218, 20.565], [4.744, 7.031, 19.122], [6.66, 4.815, 23.387], [5.77, 10.511, 21.564], [2.166, 1.461, 13.456], [9.616, 7.092, 22.606], [7.062, 7.805, 24.418], [5.787, 6.679, 23.466], [4.73, 3.6, 19.657], [9.73, 10.234, 22.351], [1.354, 3.614, 22.353], [1.83, 8.71, 24.306], [4.374, 1.33, 20.784], [4.393, 10.041, 14.753], [0.476, 6.985, 24.066], [1.573, 6.874, 22.368], [9.785, 1.786, 20.736], [6.119, 7.58, 20.46], [2.2, 5.026, 20.562], [1.742, 5.09, 24.376], [8.742, 2.322, 14.507], [10.083, 9.73, 19.092], [10.309, 1.697, 17.444], [8.164, 9.366, 18.808], [7.953, 7.144, 14.878], [8.569, 5.302, 22.608], [4.984, 2.459, 15.0], [0.666, 3.664, 20.391], [3.39, 7.003, 11.326], [3.743, 5.352, 19.366], [2.873, 5.235, 22.667], [0.362, 3.447, 24.047], [4.012, 4.88, 17.456], [8.232, 8.602, 23.013], [9.745, 1.482, 24.335], [3.584, 8.858, 18.946], [9.699, 4.994, 20.865], [2.149, 2.732, 15.769], [7.229, 10.395, 23.011], [3.348, 1.832, 19.122], [9.766, 5.273, 24.388], [9.879, 3.852, 18.632], [5.246, 8.45, 22.229], [10.29, 3.693, 15.064], [7.516, 9.196, 20.852], [3.791, 6.826, 23.728], [4.157, 0.083, 22.914], [2.293, 10.524, 18.974], [7.266, 6.94, 22.037], [8.47, 5.348, 19.214], [6.743, 2.026, 21.781], [7.584, 7.261, 19.036], [0.537, 10.332, 23.941], [5.525, 3.407, 17.04], [8.94, 5.703, 15.019], [4.227, 1.676, 17.382], [0.474, 0.339, 12.678], [1.835, 1.852, 20.717], [1.424, 5.384, 16.544], [2.928, 8.469, 20.754], [0.733, 6.764, 17.566], [0.158, 10.273, 16.688], [2.186, 10.15, 15.89], [5.538, 4.917, 15.325], [10.381, 6.312, 14.039], [7.12, 9.117, 12.84], [8.514, 9.535, 16.82], [10.157, 6.68, 18.954], [2.279, 7.138, 18.377], [7.695, 2.914, 11.174], [7.558, 0.764, 18.927], [7.769, 2.206, 16.227], [3.561, 5.864, 15.639], [9.281, 5.66, 16.788], [8.139, 9.405, 14.645], [1.461, 3.546, 13.54]]}, "run_times": ["melt and quench of 2 cells with the learned potential PET-MAD, 64 runs (167 atoms): 3,317 to 6,830 s each on 4 vCPUs (AMD EPYC).", "r²SCAN relaxation, 128 runs (167 atoms): 148 to 882 s each on 16 vCPUs (AMD EPYC, Intel Xeon).", "HSE06 single point, 4 runs (167 atoms): 535 to 853 s each on 16 vCPUs (AMD EPYC, Intel Xeon)."]}